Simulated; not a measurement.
{"formula": "MgPtAuZn", "space_group": "I-4m2", "property": "orbital make-up of the electronic states", "method": {"name": "r²SCAN, with Löwdin's projections of the states", "program": "our DFT code", "known_error": "In our tests on 61 crystals, our DFT code and VASP agreed within 0.05 eV on a centre and 1 point on a share nine times in ten, but another choice of orbitals often changes a share by 10 to 60% of itself, and typically moves a centre by 0.1 eV, or by 0.3 for an early metal's d and 0.7 for a metal's p."}, "notes": ["Our DFT code projects the states on free atoms' orbitals, made orthogonal by Löwdin's method, and our own script averages over energy, so counts and shares are approximate.", "A shell's centre is the mean energy of the middle 80% of its filled states, over all its element's atoms, and its marks are the means around their 10% and 90% points. Its count includes its share of the bonds, so a formally empty shell has one too.", "In our tests against measurement (in arXiv:1505.05245 and arXiv:2007.11150), r²SCAN put the d states of Zn and Cd 1.6 to 3.2 eV too high.", "Energies are from the Fermi level, and states are counted down to −12 eV, or −17 for Zn 3d. A shell may have gaps between its marks, so its centre is a mean and needn't be a level. Weight in a distant band can pull a mark far out, and the centre too.", "Densities of states are of both spins, and are converged to about 5%, except beside narrow peaks and in dips. Those at the Fermi level are averaged over about 0.1 eV, so beside a steep edge they take in its tail.", "These states are calculated without spin–orbit coupling, which would split Au 5d and Pt 5d."], "caution": "Some of these results are doubtful; see the notes after them.", "structure": {"cell": {"a": 4.085, "c": 7.424}, "sites": [["Mg", "2a", 0, 0, 0], ["Pt", "2c", 0, 0.5, 0.25], ["Au", "2d", 0, 0.5, 0.75], ["Zn", "2b", 0, 0, 0.5]], "relaxed_in": "r²SCAN", "starting_structure": "a calculated one from the Alexandria database"}, "values": {"filled_shells": {"Pt 5d": {"electrons_per_atom": 9.4, "centre_eV": -3.5, "lower_mark_eV": -6.0, "upper_mark_eV": -2.2}, "Au 5d": {"electrons_per_atom": 9.7, "centre_eV": -5.48, "lower_mark_eV": -6.9, "upper_mark_eV": -3.4}, "Zn 3d": {"electrons_per_atom": 10.0, "centre_eV": -7.83, "lower_mark_eV": -8.0, "upper_mark_eV": -6.9}}, "states_at_the_fermi_level_per_eV_per_atom": 0.38, "mean_states_per_eV_per_atom_in_ranges_from_the_fermi_level": {"−1.5 to 0 eV": 0.24, "−0.3 to 0 eV": 0.27, "0 to 0.3 eV": 0.38, "0 to 1.5 eV": 0.3}, "shares_at_the_fermi_level_percent": {"Pt 5d": 24, "Au 5d": 10, "the rest": 66}, "states_at_the_fermi_level_per_eV_per_atom_of_its_element": {"Pt 5d": 0.37, "Au 5d": 0.15, "Zn 3d": 0.005}}, "ground_state": {"method": "r²SCAN", "program": "our DFT code", "energy_above_hull_meV_per_atom": 50, "magnetic_order": "none"}, "notes_on_the_results": {"notes": ["Within 1.5 eV of the Fermi level the density of states, per eV and atom and averaged over about 0.1 eV, is highest (0.39) at +0.10 eV. Within 1.5 eV of the Fermi level it is lowest (0.21) at −0.65 eV.", "The rest of the states lies in shells that aren't named, such as most elements' outer s, or in no orbital, as between the atoms. At the Fermi level it is so large that the named shells are a poor description. Most metals' empty p shells aren't projected on, so their neighbours' counts and shares take in part of that weight."]}, "run_times": {"this_property": ["Our DFT code, r²SCAN single point with density of states (4 atoms, 10×10×10 k-mesh, 18×18×18 k-mesh for the density of states): 38 s on 4 vCPUs (AMD EPYC)."]}}